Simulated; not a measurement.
{"film": "amorphous In–Zn oxide (In:Zn = 1:2)", "defect": "one H in an oxygen vacancy", "method": "Plane-wave PAW DFT in VASP 6.6.1, with the potentials In_d, Ga_d_GW, Zn, O and H, at 450 eV, in a periodic amorphous cell of about 72 metal atoms, made self-consistent at the one k-point (¼, ¼, ¼). Each run begins with a rough one in PBEsol, which in a charged cell gives a BRMIX warning, as it starts from neutral atoms. Every run is a single point at a structure that r²SCAN relaxed in our DFT code, in a cell that a learned potential had quenched. A defect's structure is a minimum from a search about one site. It needn't be the lowest there, nor its charge the stable one. The cell has one defect for about 100 O, and a uniform background cancels any charge. Its O are matched to the perfect film's by the least movement, which also names any vacant site, and a distance from the defect is from the nearest of that site and its H. r²SCAN and LAK are meta-GGAs, and HSE06 is a screened hybrid. A shift is a core electron's binding energy, as XPS sees it, less its element's mean in the perfect cell. An initial-state shift has no hole, and is that of the depth of r²SCAN's 1s level, for the metals too. A shift with the hole comes from the cost in total energy of taking an electron from one atom's O 1s, In 3d, Ga 2p or Zn 2p shell and out of the cell, while the valence electrons relax, without spin, and the atoms and the other core electrons are held. That cost less the 1s level's depth is set against its mean over eight O, or two atoms of that metal, drawn at random from the perfect cell, and the difference is added to the initial-state shift. A defect's cell is aligned with the perfect one on the levels of the half of the atoms that lie furthest from the defect. The atoms described are any hydroxyl's O, the nearest metal to any H on metal and, where electrons are trapped, the nearby metal or pair of metals whose spheres gain most s electrons in r²SCAN. Beside an H, those must also match the metals that hold the electrons in our DFT code. If that leaves no O or no metal, the most changed one is added, which is that within 4 Å whose 1s level the defect moves most, up or down. In, Ga and Zn count as bonded to O within 2.65, 2.35 and 2.5 Å, and to H within 2.45, 2.2 and 2.25, and H to O within 1.3.", "film's_making": "The film is modelled by 7 cubic, periodic and stoichiometric cells of 156 atoms, with no surface and no hydrogen of their own. A learned potential cooled each from a melt, at 10 K/ps from 1,900 to 700 K, at no pressure. 1 more of this film's cells was dropped for beginning to crystallise. r²SCAN relaxed the cells to zero pressure, though a cube keeps a shear stress of about 1 GPa, and aged them: it put a vacancy (neutral, and +2) or a proton at each O, or a hydride beside each metal atom, relaxed, undid that and relaxed again, and kept any form that was over 0.04 eV lower with no O–O or metal–metal bond. A wider search can still find lower ones. A sputtered or ALD film isn't made so, and its structure may differ.", "known_errors": "An initial-state shift can have the wrong sign beside a defect: in our first 450 or so defects, r²SCAN's hole added 0.4 to 1.0 eV at a hydroxyl, and took 0.3 to 1.0 eV from a metal with trapped electrons, 0.2 ± 0.1 from a hydride's metal and 0.1 ± 0.2 from an O beside a vacancy. Beside a charged defect that was alone, with no free carriers, the shifts would be roughly 0.2 eV higher for each positive charge and lower for each negative one, which can be 100% of them, and that isn't added. The few drawn atoms leave the zero of the shifts with a hole unsure by about 0.04 eV, or 8% of a shift of 0.5 eV. In five defects' cells, a cutoff of 600 eV or four k-points moved r²SCAN's shifts by at most 0.01 eV, or 2% of their mean size. Between gases, such shifts were within about 5% of those of PySCF with all electrons, though each metal had only two or three gases. No larger cell was tried, and no second code has repeated a film.", "lab_check": "Against hydroxyls' measured O 1s shifts in eight crystalline hydroxides and oxyhydroxides, r²SCAN's were 14% (0.16 eV) off on average, mostly too small, which passes our bar of 25%. LAK's and HSE06's were 12% off. In amorphous InGaZnO₄, ZnGa₂O₄ and ZnAl₂O₄, seven separations of O 1s from a metal's line, less the same in that metal's own oxide, were 92% (0.23 eV) off in r²SCAN, which misses that bar, though the sources themselves scatter by 0.1 to 0.3 eV. The shifts of metal–metal bonds in GaSe and InSe had the right sign and were 33% too small, but are too few for a test. No shift at a vacancy or a hydride was checked.", "series": "XPS shifts: single H atoms in oxygen vacancies in amorphous In–Zn oxide (In:Zn = 1:2)", "cell": {"name": "cell 2, site 115", "atoms_with_no_defect": "In24 Zn48 O84", "side_Å": 12.53, "film's_density_g/cm³": 6.17}, "charge": "+1", "hydrogen_is": "H on metal", "metals_about_the_vacant_site_in_the_perfect_film": "In3Zn", "atoms_within_4_Å_of_the_defect_or_described_below,_by_their_numbers_in_this_cell,_xyz_in_Å": "the vacant site: -0.53 0.16 0.23; H 155: 0.00 0.00 0.00; Zn 32: 0.17 -0.10 -1.68; In 6: 0.43 -0.98 1.74; In 5: -2.84 -0.96 0.74; O 75: -1.30 -2.06 1.46; In 13: 2.32 1.41 0.00; O 131: 2.19 0.14 1.65; O 81: 1.58 1.32 -1.95; O 120: 0.60 -2.02 -2.06; O 146: -2.65 -1.23 -1.27; O 147: -1.12 2.52 -1.43; O 140: -0.23 0.67 3.31; In 17: -1.14 3.25 0.49; O 129: -3.36 0.87 1.51; O 123: 0.94 2.89 1.01; O 124: -1.06 0.15 -3.15; O 117: 1.82 -2.60 1.00; Zn 62: -2.81 0.46 -2.50; Zn 64: 1.24 -3.36 -0.70; Zn 60: 3.34 -1.39 0.79; O 121: 3.66 -0.14 -0.60; In 7: -1.49 -2.82 -2.13; O 83: -1.62 3.04 2.54", "atoms": [{"line": "O 1s of atom 75", "is": "the most changed O within 4 Å", "neighbours_(and_how_many_O_each_metal_has)": "Zn at 1.92 Å (4 O), In at 2.02 Å (4 O), In at 2.05 Å (5 O)", "from_the_defect_Å": 2.64, "in_the_perfect_film": "Zn at 1.92 Å (4 O), In at 2.03 Å (5 O), In at 2.08 Å (6 O)", "moved_from_there_Å": 0.29, "initial-state_shift_in_r²SCAN_eV": -0.15, "of_which_the_change_from_the_perfect_film_eV": 0.3, "shift_with_the_hole_eV": {"r²SCAN": -0.09, "LAK": -0.09, "HSE06": -0.11}}, {"line": "Zn 2p of atom 32", "is": "the nearest metal to an H on metal", "neighbours": "O at 1.93, 2.00 and 2.02 Å; H at 1.69 Å; nearest metal Zn at 3.06 Å", "from_the_defect_Å": 1.69, "in_the_perfect_film": "O at 1.94, 1.99, 2.02 and 2.03 Å; nearest metal Zn at 3.05 Å", "moved_from_there_Å": 0.16, "initial-state_shift_in_r²SCAN_eV": 0.28, "of_which_the_change_from_the_perfect_film_eV": 0.57, "shift_with_the_hole_eV": {"r²SCAN": 0.0, "LAK": -0.04, "HSE06": -0.04}}], "other_atoms_within_4_Å": {"columns": "the atom (and its neighbours), its distance from the defect in Å, its initial-state shift in r²SCAN, and the change in that from the perfect film, in eV", "rows": ["In 6 (5 O and 1 H, was 6 O) 2.05 0.06 0.36", "In 5 (4 O, was 5 O) 2.61 0.03 0.24", "In 13 (5 O) 2.72 0.09 0.08", "O 131 (In2Zn2) 2.74 0.19 0.07", "O 81 (In3Zn) 2.84 0.22 0.05", "O 120 (InZn3) 2.94 -0.03 0.05", "O 146 (In2Zn2) 2.95 0.20 0.12", "O 147 (In2Zn) 2.95 -0.39 0.19", "O 140 (In4) 3.14 -0.23 0.22", "In 17 (5 O, was 6 O) 3.17 -0.03 -0.06", "O 129 (In2Zn, was In3Zn) 3.18 -0.16 -0.18", "O 123 (In3Zn) 3.20 0.47 0.18", "O 124 (Zn3) 3.33 -0.51 0.08", "O 117 (InZn3) 3.33 0.16 0.01", "Zn 62 (4 O) 3.57 -0.21 -0.04", "Zn 64 (4 O) 3.65 -0.11 0.03", "Zn 60 (4 O) 3.70 -0.03 0.00", "O 121 (In2Zn) 3.71 -0.35 -0.01", "In 7 (5 O) 3.84 0.24 0.12", "O 83 (In3Zn) 3.85 -0.17 0.03"]}, "initial-state_shifts_in_r²SCAN_of_the_cell's_83_O": {"mean_change_from_the_perfect_film_of_the_13_within_4_Å_eV": 0.09, "greatest_eV": {"here": 0.78, "at_the_same_sites_in_the_perfect_film": 0.76}, "number_over_+0.8_eV": {"here": 0, "at_the_same_sites_in_the_perfect_film": 0}}, "rough_addition_to_the_shifts_beside_the_defect_if_it_were_alone,_with_no_background_or_free_carriers,_as_a_point_charge_in_the_film's_calculated_static_permittivity_eV": 0.19, "mean_seconds_for_one_hole_on_16_vCPUs,_with_the_last_two_starting_from_r²SCAN's_orbitals": {"the start in PBEsol": 228, "r²SCAN": 378, "LAK": 454, "HSE06": 2581}, "run_times": ["r²SCAN ground state, with core levels and field gradients, in VASP, 2 runs (156 atoms): 355 to 508 s each on 16 vCPUs (AMD EPYC).", "single points with a core hole in r²SCAN, then LAK, then HSE06, in VASP, 2 runs (156 atoms): 3,496 to 3,789 s each on 16 vCPUs (AMD EPYC).", "LAK ground state, with core levels and field gradients, in VASP (156 atoms): 736 s on 16 vCPUs (AMD EPYC).", "HSE06 ground state, with core levels and field gradients, in VASP (156 atoms): 2,369 s on 16 vCPUs (Intel Xeon)."]}